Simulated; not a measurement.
{"reaction": "V(NMe2)4 + NH3 → V(NH2)(NMe2)3 + HNMe2", "what": "Exchange of NMe2 in tetrakis(dimethylamido)vanadium with NH3, in the gas", "ligands": {"NMe2": "dimethylamido", "NH2": "amido"}, "about": "Each species is calculated as one uncharged molecule in vacuum, in its lowest form found, whatever its form in a real solid, liquid or vapour. Molecules are chosen to fill series, and some have never been made.", "series": ["Exchange of NMe2 in M(NMe2)4 with NH3, in the gas", "Exchange of X in VX4 with NH3, in the gas", "Exchange of NMe2 in V(NMe2)4 with a co-reactant, in the gas"], "method": {"program": "The DFT code, in Gaussian basis sets, with all electrons and scalar relativity (X2C).", "structures": "Shapes, conformers and spins were searched with the learned potential OrbMol-v2. The lowest few of each spin were then relaxed in PBE0-D3(BJ), which also gave the harmonic vibrations. That used x2c-TZVPPall on C and H, and the energies' basis on other atoms.", "energies": "Single points on those structures, each with a search for lower electronic states, in x2c-TZVPPall (quadruple zeta from K on) with added diffuse functions, and with no counterpoise correction. Open shells are unrestricted, and so is a singlet where that lowers it. Each species has the spin that is lowest in ωB97M-V, which is the main method. ωB97M(2) is a double hybrid. Its second-order term can fail badly for a partly filled d shell, above all in the first row.", "thermal_terms": "An ideal gas at 1 bar, of rigid rotors with PBE0-D3(BJ)'s unscaled harmonic vibrations. The entropy of modes under about 100 cm⁻¹ is damped by Grimme's formula. Only one conformer counts, so entropies and free energies of floppy molecules are rough. All the methods share these terms, and the spin–orbit shift.", "charges_and_bond_orders": "Intrinsic charges and spin populations come from the DFT code's own form of intrinsic atomic orbitals, and bond orders are Wiberg–Mayer indices in similar orbitals.", "spin_orbit_coupling": "Only degenerate radicals' first-order lowering is counted, from their PBE0 orbitals, or for a free atom from the DFT code's built-in PBE atom."}, "check_against_measurements": "This reaction counts as unchecked, as the check had too few cases like it. On 30 measured exchange enthalpies (nearly all the mean, per ligand, of replacing all of a centre's halides, methyls or hydrides with HF or water), ωB97M-V is off by a mean of 5 kJ/mol (11%), and passes the marks that were set beforehand.", "check_of_the_search": "Of 139 random reactions that were searched again, with 2.5 times the effort and other random starts, 0 of 263 species and 2 of 32 saddles came out over 4 kJ/mol lower. The largest fall in a barrier was 41 kJ/mol (13%). The reaction enthalpies moved by a mean of 0.1 kJ/mol (0.04%). That leaves out 1 whose repeat hadn't ended.", "products_less_reactants": {"enthalpy_at_298_K_kJ_per_mol": {"ωB97M-V": 16.4, "PBE0-D3(BJ)": 18.8, "r²SCAN-D4": 20.3, "ωB97M(2)": 21.8}, "agreement": "The 4 values agree on its sign. They span 5 kJ/mol, or 33% of ωB97M-V's.", "its_parts_kJ_per_mol": {"ωB97M-V electronic energy": 15.4, "spin–orbit shift": 0.0, "PBE0-D3(BJ) zero-point energy": 4.5, "heating to 298 K": -3.5}, "PBE0-D3(BJ)_entropy_at_298_K_J_per_mol_K": 37, "ωB97M-V_Gibbs_energy_at_1_bar_kJ_per_mol": {"298 K": 5, "500 K": -3, "700 K": -13}, "D3(BJ)_dispersion's_part_of_PBE0's_value_kJ_per_mol": 12.0}, "barrier": {"path": "One step, in the reactant's spin, in which one molecule of the co-reactant binds to the centre, and passes a hydrogen to the leaving ligand's donor atom. No other mechanism was searched, and one may be faster. Any complex of the two reactants isn't calculated here. Where a Lewis acid meets a base such as NH3 or H2O, the barrier from their complex can be higher by 100 kJ/mol or more.", "search": "It's the lowest found in 40 tries with the learned potential OrbMol-v2, refined in PBE0-D3(BJ). Only the potential's own saddle, which lies close by, was followed downhill to both sides.", "check_against_measurements": "This kind of step is unchecked, as the check had no such case. A check on 9 measured activation energies (of β-hydride elimination from alkyls of B, Al and Ga, and of the decay of SiH4, Si2H6 and GeH4) missed its marks, as only 5 gave a saddle in PBE0. With ωB97M-V added for such saddles, 9 of the same cases give one, and ωB97M-V is off by a mean of 10 kJ/mol (6.3%), and most on Si2H6, whose saddle lies under its products. Its changes between like molecules are 83% off, and too few are clear for a verdict.", "from_the_separate_reactants_to_the_saddle_without_tunnelling": {"enthalpy_at_298_K_kJ_per_mol": {"ωB97M-V": 71.7, "PBE0-D3(BJ)": 65.4, "r²SCAN-D4": 60.2, "ωB97M(2)": 64.0}, "agreement": "The 4 values agree on its sign. They span 12 kJ/mol, or 16% of ωB97M-V's.", "its_parts_kJ_per_mol": {"ωB97M-V electronic energy": 77.8, "spin–orbit shift": 0.0, "PBE0-D3(BJ) zero-point energy": 0.7, "heating to 298 K": -6.7}, "PBE0-D3(BJ)_entropy_at_298_K_J_per_mol_K": -165, "ωB97M-V_Gibbs_energy_at_1_bar_kJ_per_mol": {"298 K": 121, "500 K": 153, "700 K": 184}, "D3(BJ)_dispersion's_part_of_PBE0's_value_kJ_per_mol": -19.2}, "saddle_in_PBE0-D3(BJ)": {"imaginary_wavenumber_cm⁻¹": 1151, "breaking": [{"bond": "N–H", "length_Å": 1.32, "order": 0.42}, {"bond": "V–N", "length_Å": 2.091, "order": 0.5}], "forming": [{"bond": "N–H", "length_Å": 1.237, "order": 0.45}, {"bond": "V–N", "length_Å": 2.188, "order": 0.37}], "moving_hydrogen's_intrinsic_charge_e": 0.29, "centre's_intrinsic_charge_e": 1.32, "atoms_Å": "V 0.000 0.000 0.000; C 1.947 2.116 -0.002; N 0.607 1.734 0.382; C 0.055 2.706 1.290; H 2.615 2.178 0.869; H 1.956 3.104 -0.485; H 2.373 1.397 -0.701; H -1.022 2.587 1.400; H 0.224 3.720 0.902; H 0.513 2.664 2.289; C 0.642 -2.325 1.781; N 0.977 -1.444 0.692; C 2.377 -1.577 0.358; H -0.437 -2.436 1.890; H 1.055 -1.990 2.743; H 1.046 -3.328 1.590; H 2.622 -2.610 0.073; H 2.644 -0.926 -0.474; H 3.022 -1.317 1.210; C 0.519 0.992 -2.723; N 0.552 -0.111 -1.796; C 0.792 -1.349 -2.494; H -0.248 0.852 -3.498; H 0.312 1.927 -2.204; H 1.481 1.092 -3.248; H 0.030 -1.538 -3.265; H 0.792 -2.189 -1.802; H 1.762 -1.326 -3.012; C -2.642 0.792 -1.217; N -2.016 -0.280 -0.480; C -2.366 -1.587 -0.982; H -2.384 1.754 -0.769; H -3.736 0.695 -1.202; H -2.323 0.813 -2.265; H -1.907 -2.361 -0.363; H -2.026 -1.738 -2.013; H -3.453 -1.740 -0.963; N -1.247 0.030 1.798; H -2.027 -0.161 0.751; H -1.351 0.888 2.320; H -1.166 -0.714 2.475"}}, "rates": {"method": "Transition-state theory for this one path, with no tunnelling or recrossing, for a free precursor molecule in 100 Pa of the co-reactant. It's capped where the step or its reverse would outrun the collisions of hard spheres 5 Å across. Where the two bind by over about 90 kJ/mol, most of the precursor can be held as their complex, and reacts more slowly than this. It's the forward rate alone, in the high-pressure limit, so a small molecule at a reactor's pressure can be far slower, and a surface far faster. The rates aren't checked against measurements, and an error of 10 kJ/mol changes one 8-fold at 300 °C. The methods share their entropies, whose error can be tenfold too, and isn't in the spread.", "200 °C": {"log10_of_the_rate_per_s": {"ωB97M-V": -6.4, "PBE0-D3(BJ)": -5.8, "r²SCAN-D4": -5.2, "ωB97M(2)": -5.6}, "spread_across_methods_in_powers_of_ten": 1.3, "in_ωB97M-V": {"set_by": "the saddle", "ΔH_kJ_per_mol": 72, "log10_of_the_prefactor_of_exp(−ΔH/RT)_per_s": 1.5}}, "300 °C": {"log10_of_the_rate_per_s": {"ωB97M-V": -4.9, "PBE0-D3(BJ)": -4.3, "r²SCAN-D4": -3.9, "ωB97M(2)": -4.2}, "spread_across_methods_in_powers_of_ten": 1.1, "in_ωB97M-V": {"set_by": "the saddle", "ΔH_kJ_per_mol": 73, "log10_of_the_prefactor_of_exp(−ΔH/RT)_per_s": 1.7}}, "400 °C": {"log10_of_the_rate_per_s": {"ωB97M-V": -3.8, "PBE0-D3(BJ)": -3.3, "r²SCAN-D4": -2.9, "ωB97M(2)": -3.2}, "spread_across_methods_in_powers_of_ten": 0.9, "in_ωB97M-V": {"set_by": "the saddle", "ΔH_kJ_per_mol": 74, "log10_of_the_prefactor_of_exp(−ΔH/RT)_per_s": 1.9}}}, "species": [{"species": "V(NMe2)4", "name": "tetrakis(dimethylamido)vanadium", "formula": "C8H24N4V", "spin": "doublet", "⟨S²⟩_in_ωB97M-V": 0.766, "starts_relaxed": {"by the learned potential": 32, "by DFT, until clearly higher": 1}, "in_PBE0-D3(BJ)": {"bonds_to_the_centre": [{"ligand": "NMe2", "count": 4, "distances_Å": {"V–N": 1.858}, "bond_order": 0.93, "relaxed_force_constant_N_per_m": 320, "ligand's_intrinsic_charge_e": -0.32}], "angles_degrees": {"N–V–N": [109, 111]}, "centre's_charge_e": {"intrinsic": 1.29, "Bader": 1.95}, "centre's_intrinsic_spin_population": 1.18, "dipole_moment_D": 0.01, "highest_filled_level_eV": -5.72, "orbital_gap_eV": 5.02, "zero_point_energy_kJ_per_mol": 858.9, "entropy_at_298_K_J_per_mol_K": 589, "strongest_harmonic_infrared_bands_[cm⁻¹,km/mol]": [[604, 185], [990, 321], [998, 235], [2970, 964], [3004, 381]], "atoms_Å": "V 0.000 0.000 0.000; C 1.621 2.334 0.573; N 0.350 1.675 0.724; C -0.426 2.230 1.804; H 2.220 2.288 1.495; H 1.490 3.397 0.326; H 2.202 1.872 -0.227; H -1.367 1.691 1.919; H -0.661 3.288 1.620; H 0.112 2.180 2.763; C 0.068 -1.813 2.261; N 0.716 -1.347 1.061; C 2.109 -1.711 1.020; H -0.976 -1.498 2.282; H 0.556 -1.427 3.168; H 0.091 -2.911 2.324; H 2.233 -2.804 1.022; H 2.581 -1.321 0.117; H 2.661 -1.322 1.887; C 0.768 1.012 -2.608; N 0.774 -0.095 -1.687; C 1.033 -1.349 -2.346; H 0.024 0.878 -3.407; H 0.539 1.944 -2.089; H 1.747 1.128 -3.095; H 0.298 -1.557 -3.138; H 0.999 -2.174 -1.632; H 2.026 -1.352 -2.819; C -2.737 0.824 -0.493; N -1.841 -0.234 -0.104; C -2.447 -1.534 -0.233; H -2.243 1.794 -0.417; H -3.627 0.847 0.151; H -3.090 0.705 -1.528; H -1.738 -2.318 0.036; H -2.791 -1.727 -1.260; H -3.323 -1.630 0.424"}}, {"species": "NH3", "name": "ammonia", "formula": "H3N", "smiles": "N", "spin": "singlet"}, {"species": "V(NH2)(NMe2)3", "name": "amidotris(dimethylamido)vanadium", "formula": "C6H20N4V", "spin": "doublet", "⟨S²⟩_in_ωB97M-V": 0.765, "starts_relaxed": {"by the learned potential": 32, "by DFT, until clearly higher": 1}, "in_PBE0-D3(BJ)": {"bonds_to_the_centre": [{"ligand": "NH2", "count": 1, "distances_Å": {"V–N": 1.868}, "bond_order": 0.95, "relaxed_force_constant_N_per_m": 302, "ligand's_intrinsic_charge_e": -0.38}, {"ligand": "NMe2", "count": 3, "distances_Å": {"V–N": 1.854}, "bond_order": 0.94, "relaxed_force_constant_N_per_m": 326, "ligand's_intrinsic_charge_e": -0.31}], "angles_degrees": {"N–V–N": [108, 111, 113]}, "centre's_charge_e": {"intrinsic": 1.31, "Bader": 1.96}, "centre's_intrinsic_spin_population": 1.17, "dipole_moment_D": 0.26, "highest_filled_level_eV": -5.75, "orbital_gap_eV": 4.99, "zero_point_energy_kJ_per_mol": 710.9, "entropy_at_298_K_J_per_mol_K": 547, "strongest_harmonic_infrared_bands_[cm⁻¹,km/mol]": [[484, 125], [687, 122], [994, 379], [2972, 646], [3009, 277]], "atoms_Å": "V 0.000 0.000 0.000; N -0.326 0.625 -1.729; H 0.403 0.988 -2.328; H -1.081 0.277 -2.306; C 1.002 2.623 0.673; N 1.134 1.198 0.846; C 1.900 0.860 2.019; H 0.404 2.848 -0.211; H 1.987 3.096 0.548; H 0.523 3.099 1.541; H 1.453 1.278 2.933; H 1.963 -0.222 2.140; H 2.923 1.255 1.949; C 2.207 -1.860 -0.205; N 0.796 -1.671 0.022; C 0.050 -2.891 -0.156; H 2.408 -2.245 -1.215; H 2.745 -0.918 -0.091; H 2.629 -2.581 0.508; H 0.185 -3.308 -1.165; H -1.016 -2.716 -0.005; H 0.373 -3.660 0.559; C -1.808 -0.905 2.081; N -1.623 -0.120 0.886; C -2.666 0.860 0.711; H -0.992 -1.618 2.205; H -2.750 -1.470 2.041; H -1.846 -0.275 2.981; H -2.489 1.450 -0.189; H -2.727 1.550 1.565; H -3.648 0.376 0.615"}}, {"species": "HNMe2", "name": "dimethylamine", "formula": "C2H7N", "smiles": "CNC", "spin": "singlet"}], "run_times": ["search over shapes, conformers and spins, with the learned potential OrbMol-v2, 4 runs (4 to 37 atoms): 11 to 289 s each on 4 vCPUs (AMD EPYC).", "PBE0-D3(BJ) relaxations and vibrations, in the DFT code, 2 runs (31 to 37 atoms): 256 to 437 s each on 16 vCPUs (AMD EPYC).", "single points in four functionals, with PBE0's charges and bond orders, in the DFT code, 3 runs (31 to 41 atoms): 199 to 398 s each on 16 vCPUs (AMD EPYC).", "PBE0-D3(BJ) relaxations and vibrations, in the DFT code, 2 runs (4 to 10 atoms): 7 to 17 s each on 4 vCPUs (AMD EPYC).", "single points in four functionals, with PBE0's charges and bond orders, in the DFT code, 2 runs (4 to 10 atoms): 15 to 28 s each on 4 vCPUs (AMD EPYC).", "search for the saddle point, with the learned potential OrbMol-v2 (41 atoms): 1,527 s on 4 vCPUs (AMD EPYC).", "PBE0-D3(BJ) saddle search and vibrations, in the DFT code (41 atoms): 537 s on 16 vCPUs (AMD EPYC)."]}